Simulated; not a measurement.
{"formula": "SrAg2GeS4", "space_group": "I222", "property": "band gap", "method": {"name": "HSE06, without phonons or spin–orbit coupling, but for the values that name the coupling", "program": "dft", "known_error": "In our tests on 80 compounds of Cu or Ag, HSE06 missed the measured gap by 0.35 eV on average, and was usually too narrow."}, "notes": ["Coordinates of k are in the reciprocal axes of the conventional cell."], "structure": {"cell": {"a": 6.799, "b": 6.93, "c": 7.682}, "sites": [["Ag", "4i", 0, 0, 0.3013], ["Sr", "2b", 0.5, 0, 0], ["Ge", "2d", 0, 0.5, 0], ["S", "8k", 0.189, 0.3126, 0.8355]], "relaxed_in": "r²SCAN", "starting_structure": "a calculated one, made by putting other elements into a structure from the Materials Project or the Crystallography Open Database and relaxing it with the learned potential PET-OMat"}, "values": {"band_gap_eV": 1.41, "gap_type": "indirect", "valence_top_at": "zone-boundary point k = (0, 0, 1)", "conduction_bottom_at": "Γ", "least_direct_gap_eV": 1.66, "least_direct_gap_at": "zone-boundary point k = (0, 0, 1)", "band_gap_with_spin_orbit_eV": 1.4}, "measured": ["Measured on Ag2SrGeS4 (tetragonal): band gap 1.73 eV.", "Measured on Ag2SrGeS4 (tetragonal Ag2BaGeS4 type, I-42m): band gap 1.73 eV (powder, diffuse reflectance)."], "ground_state": {"method": "r²SCAN", "program": "dft", "energy_above_hull_meV_per_atom": 0, "band_gap_eV": 0.85, "magnetic_order": "none"}, "notes_on_the_results": {"notes": ["The gap with spin–orbit coupling is HSE06's, less the 0.01 eV that the coupling takes from the gap in r²SCAN on this structure."]}, "run_times": {"this_property": ["HSE06 single point with band energies (8 atoms, 96 k-points, bands at 1 k-point): 33 s on 16 vCPUs (AMD EPYC).", "r²SCAN+SOC single point with band energies (8 atoms, 96 k-points, with a search for the band edges over many further k-points): 29 s on 16 vCPUs (AMD EPYC).", "Together these used 17 vCPU-minutes.", "Of these, the runs added for a study of the band edges with spin–orbit coupling (methods run: r²SCAN+SOC) used 7.7 vCPU-minutes.", "A calculation may also rest on runs that weren't added for it."]}}